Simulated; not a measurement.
{"formula": "Ho(CO3)(OH)", "space_group": "P2_12_12_1", "property": "refractive index and optical absorption", "method": {"name": "r²SCAN by independent particles, moved to HSE06's gap, without excitons, local fields, phonons or spin–orbit coupling", "program": "our DFT code", "known_error": "We have no test with 4f electrons held in the core, and in our tests on 54 other crystals with direct gaps over 1.2 eV, it missed the refractive index measured below the gap by 3% on average."}, "notes": ["The 4f electrons of Ho are held in the core, so every transition from or to them is missing, and the real crystal can absorb light below these onsets.", "The onsets share the error of HSE06's gap. In our tests on 19 crystals other than halides to which it gave over 6 eV, HSE06 missed the measured gap, mostly an edge of absorption, by 0.65 eV on average, and was usually too narrow.", "Coordinates of k are in the reciprocal axes of the conventional cell.", "The remaining notes are on the crystal's structure and ground state.", "Ho is calculated as trivalent, with its 4f electrons held in the core, so their moment and levels are left out. Its PAW file is pslibrary's, regenerated with an added f projector that was set by agreement with VASP.", "The gap in r²SCAN is usually too narrow, but the 4f levels that are left out, above all Pr's and Tb's, can really lie inside a wide gap, and make the real one narrower still."], "structure": {"cell": {"a": 4.768, "b": 6.932, "c": 8.474}, "sites": [["Ho", "4a", 0.0218, 0.1205, 0.336], ["H", "4a", 0.1209, 0.255, 0.0344], ["C", "4a", 0.0072, 0.0469, 0.6675], ["O", "4a", 0.0033, 0.7998, 0.3828], ["O", "4a", 0.028, 0.4443, 0.7094], ["O", "4a", 0.2001, 0.612, 0.9127], ["O", "4a", 0.2426, 0.9218, 0.1174]], "relaxed_in": "r²SCAN", "starting_structure": "a guess, made by putting other elements into another crystal's structure, and relaxing or resizing it with learned potentials"}, "values": {"refractive_index_at_long_wavelengths": 1.73, "electronic_permittivity": 3.0, "refractive_index_at_589_nm": 1.75, "refractive_index_at_589_nm_by_polarisation": {"along a": 1.77, "along b": 1.71, "along c": 1.76}, "birefringence_at_long_wavelengths": 0.061, "birefringence_at_589_nm": 0.064, "abbe_number": 66, "onset_of_direct_absorption_at_1_per_μm_eV": 7.54, "onset_above_band_gap_eV": 0.22, "onset_of_direct_absorption_at_10_per_μm_eV": 7.92, "direct_absorption_at_589_nm_per_μm": 0, "efficiency_of_an_ideal_solar_cell_0.5_μm_thick_by_direct_absorption_percent": 0.0}, "ground_state": {"method": "r²SCAN", "program": "our DFT code", "energy_above_hull_meV_per_atom": 0, "magnetic_order_without_4f_moments": "none"}, "notes_on_the_results": {"notes": ["Every transition is moved up by 1.30 eV, which makes the least direct gap 7.35 eV, as in HSE06. The band gap in HSE06 is 7.32 eV, and without phonons nothing is absorbed between the two.", "The transition across r²SCAN's least direct gap, at a point near k = (0, 0.1, 0), is forbidden or nearly so: its Kane energy 2|p|²/m is under 0.01 eV. The first transition at that point whose mean Kane energy is 1 eV or more lies 1.03 eV higher.", "Some polarisation reaches 1 per μm at 7.42 eV, and at 7.75 eV all of them do, a spread of 0.34 eV. By axis, it is first reached at 7.42 eV along a, 7.75 eV along b and 7.54 eV along c.", "Up to 14 eV, the mean ε₂, smoothed by 0.1 eV, has peaks of 5.4 at 9.4 eV and 3.5 at 12.0 eV."]}, "run_times": {"this_property": ["Our DFT code, HSE06 single point with band energies (28 atoms, 24 k-points, bands at 7 k-points): 1.9 min on 16 vCPUs (AMD EPYC).", "Our DFT code, r²SCAN single point with independent-particle optics (28 atoms, 60 k-points, 30-point k-mesh for the optics, 173 bands, k·p interpolation between the k-points): 1.7 min on 4 vCPUs (Intel Xeon).", "Our DFT code, r²SCAN single point with independent-particle optics (28 atoms, 60 k-points, 1 k-point for the optics, 70 empty bands): 53 s on 4 vCPUs (Intel Xeon).", "Together these used 41 vCPU-minutes."]}}